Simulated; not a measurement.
{"formula": "KMgSb", "space_group": "P4/nmm", "property": "electric field gradients and quadrupole couplings", "method": {"name": "r²SCAN+rVV10", "program": "dft", "known_error": "In our tests on 74 crystals, 83 quadrupole couplings of various elements lay typically 10% from the measured ones, and within 25% four times in five, though small ones can be far off."}, "notes": ["The gradients are for atoms at rest. Vzz is the tensor's principal value of largest size. A coupling is the size of eQVzz/h, for the isotope's tabulated quadrupole moment Q (Stone, IAEA, INDC(NDS)-0833, 2021).", "Spin–orbit coupling is left out, which can move the gradients at and beside Sb. In our tests it moved some heavy elements' by next to nothing, and Bi's in Bi₂Se₃ by over half.", "The remaining notes are on the crystal's structure and ground state.", "The gap in r²SCAN+rVV10 is typically 20 to 30% too narrow, by our tests.", "With spin–orbit coupling a gap in r²SCAN+rVV10 is usually too narrow, so it needn't be nearer the real one than the gap without."], "values": {"sites": {"K": {"Vzz_1e21_V_per_m2": 0.33, "asymmetry": 0.0, "isotope": "39K", "quadrupole_coupling_size_MHz": 0.48, "highest_NQR_line_MHz": 0.24}, "Mg": {"Vzz_1e21_V_per_m2": 0.23, "asymmetry": 0.0, "isotope": "25Mg", "quadrupole_coupling_size_MHz": 1.13, "highest_NQR_line_MHz": 0.338}, "Sb": {"Vzz_1e21_V_per_m2": 1.37, "asymmetry": 0.0, "Vzz_axis": "along c", "isotope": "121Sb", "quadrupole_coupling_size_MHz": 18.0, "highest_NQR_line_MHz": 5.41}}}, "structure": {"origin_choice": 2, "cell": {"a": 4.798, "c": 8.18}, "sites": [["K", "2c", 0.25, 0.25, 0.353], ["Mg", "2a", 0.75, 0.25, 0], ["Sb", "2c", 0.25, 0.25, 0.7987]], "relaxed_in": "r²SCAN+rVV10", "starting_structure": "a measured one from the Crystallography Open Database"}, "ground_state": {"method": "r²SCAN+rVV10", "program": "dft", "energy_above_hull_meV_per_atom": 0, "magnetic_order": "none"}, "notes_on_the_results": {"notes": ["By Löwdin's projections, Sb's p orbital along the axis of Vzz holds 1.64 electrons, and the two across it 1.63 each on average. These counts move charge from anions to cations, so they compare only between sites with like neighbours, and to about 0.03 electron. In our tests an imbalance of under 0.2 electron followed the gradient poorly."]}, "run_times": {"this_property": ["r²SCAN+rVV10 single point with electric field gradients (6 atoms, 192 k-points): 9 s on 4 vCPUs (AMD EPYC).", "r²SCAN+rVV10 single point (6 atoms, 192 k-points): 12 s on 4 vCPUs (AMD EPYC).", "Together these used 84 vCPU-seconds."]}}